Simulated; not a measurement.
{"molecule": "SiHCl3", "what": "The cross section and rate for the ionisation of trichlorosilane (TCS) by electrons, with its polarisability, in the gas", "formula": "HCl3Si", "about": "Each species is calculated as one molecule in vacuum, in its lowest form found. Molecules are chosen to fill series, and some have never been made.", "series": ["The ions of MHCl3, in the gas", "The ions of SiCl3X, in the gas", "The ions of SiHX3, in the gas", "The ions of SiH₄₋ₙClₙ, in the gas", "The ions of SiHClₙ, in the gas"], "method": {"structure": "The lowest form found of the neutral, a singlet, from starts that the learned potential OrbMol-v2 proposed. It was relaxed in ωB97X-D3(BJ), in PySCF.", "cross_section": "The binary-encounter-Bethe (BEB) model of Kim and Rudd (Phys. Rev. A 50, 3954), a formula with no fitted constant, on the binding and kinetic energies of Hartree–Fock orbitals from PySCF 2.15.1. Those are in def2-TZVP. The level with the largest share (94%) of the orbital that ωB97X-D3(BJ)'s ion lacks is moved to ωB97M-V's vertical ionisation energy, as is any that lies above that, and the others keep Hartree–Fock's energies, which are often too deep. The rates depend strongly on those levels, so they're rougher than the peak. It's the total over all the ions that a collision gives, but leaves out excitation followed by autoionisation. Orbitals of like energies are listed together. Atoms beyond Ne have that basis uncontracted, and SBKJC core potentials, after Huo and Kim (Chem. Phys. Lett. 319, 576). Ionisation from those cores is left out.", "on_G₀W₀'s_levels": "The same sum, on ωB97X-D3(BJ)'s orbitals in that basis, with their binding energies from PySCF's G₀W₀ (density-fitted, by analytic continuation), and with no level moved. Each estimates a band of the photoelectron spectrum, without spin–orbit coupling, though beyond about 20 eV a real band often breaks up into satellites. Levels that DFT puts deeper than 40 eV only keep DFT's energies, and are marked so. A level's make-up is Löwdin's, in the free atoms' orbitals.", "dipole_and_polarisability": "ωB97M-V without its VV10 term, in PySCF, with all electrons in x2c-TZVPPall and diffuse functions. The polarisability is the electronic part alone, from the dipole in small static fields."}, "checks_against_measurements": ["On 13 measured peak cross sections of main-group molecules (etchants, CO2 and halides of Si, Ga, Ge and Sn), BEB on Hartree–Fock's levels is off by a mean of 1.54 Å² (20.6%), and it misses the limits that were set beforehand (20% in values, 50% in their differences, and 85% of those with the right sign). Its mean signed error is -9.8%, and its largest is 3.71 Å². Its differences between related molecules are 38% off, and 10 of the 11 that are clearly not zero have the right sign. On those 13, BEB on G₀W₀'s levels is off by 22.7%, and misses the limits too. On 7 more (alcohols, oxides of nitrogen and C2H2), which are too few to judge, the two are off by 12.5% and 20.6%, or 16.1% and 19.5% with a rough value for SiMe4.", "The rates, and the cross sections away from the peak, aren't checked.", "On 240 measured photoelectron bands up to 20 eV, of 50 small closed-shell molecules with no metal (matched in order), G₀W₀ is off by a mean of 0.24 eV (1.6%) and at most 1.0 eV, which passes the limit of 3% that was set beforehand. On 58 measured first bands of closed shells, many with heavy atoms, G₀W₀ is off by a mean of 0.15 eV (1.3%) and at most 0.5 eV, which passes the limit of 3% that was set beforehand. Radicals' aren't checked.", "On 16 measured polarisabilities (of hydrides, halides, three metallocenes and OsO4), ωB97M-V is off by a mean of 0.31 Å³ (3.6%), which passes the limit of 6% that was set beforehand, as do its trends. Its mean signed error is -2.2%, and its largest is 0.93 Å³. Its differences between related molecules are 11% off, and 23 of the 23 that are clearly not zero have the right sign."], "vertical_ionisation_energy_eV": {"ωB97M-V": 11.85, "PBE0-D3(BJ)": 11.45, "r²SCAN-D4": 11.2, "B2GP-PLYP-D3(BJ)": 11.74, "CCSD(T)": 11.99}, "Hartree–Fock_orbitals_[binding_eV,kinetic_eV,electrons]": [[12.7, 25.0, 2, "moved to the ionisation energy"], [13.1, 23.6, 6], [13.8, 22.8, 4], [15.8, 21.7, 4], [16.0, 17.1, 2], [19.8, 15.5, 2], [30.2, 14.9, 4], [31.4, 12.4, 2]], "BEB_cross_section_Å²": {"12 eV": 0.0144, "15 eV": 0.96, "20 eV": 3.84, "30 eV": 7.92, "50 eV": 11.2, "70 eV": 11.8, "100 eV": 11.3, "200 eV": 8.76, "500 eV": 5.01, "1000 eV": 3.0}, "its_peak": {"eV": 71, "Å²": 11.8}, "BEB_rate_coefficient_for_Maxwellian_electrons_m³_per_s": {"kT = 2 eV": {"value": 1.3e-16, "with_the_methods'_highest_and_lowest_ionisation_energies": [1.3e-16, 1.5e-16]}, "kT = 3 eV": {"value": 1.5e-15, "with_the_methods'_highest_and_lowest_ionisation_energies": [1.5e-15, 1.6e-15]}, "kT = 5 eV": {"value": 1.3e-14, "with_the_methods'_highest_and_lowest_ionisation_energies": [1.3e-14, 1.3e-14]}, "kT = 10 eV": {"value": 7.6e-14, "with_the_methods'_highest_and_lowest_ionisation_energies": [7.6e-14, 7.8e-14]}}, "on_G₀W₀'s_levels": {"G₀W₀_levels_[binding_eV,kinetic_eV,electrons,make-up]": [[12.1, 25.3, 2, "100% Cl 3p"], [12.4, 23.8, 6, "89% Cl 3p"], [13.1, 22.9, 4, "98% Cl 3p"], [15.0, 21.7, 4, "80% Cl 3p"], [15.1, 16.9, 2, "45% Cl 3p, 31% Si 3p"], [18.4, 15.6, 2, "41% Cl 3p, 27% Si 3s"], [25.7, 15.0, 4, "85% Cl 3s"], [26.7, 12.2, 2, "74% Cl 3s"]], "BEB_cross_section_Å²": {"15 eV": 1.29, "20 eV": 4.6, "30 eV": 9.05, "50 eV": 12.5, "70 eV": 13.0, "100 eV": 12.4, "200 eV": 9.49, "500 eV": 5.39, "1000 eV": 3.22}, "its_peak": {"eV": 68, "Å²": 13.0}, "BEB_rate_coefficient_for_Maxwellian_electrons_m³_per_s": {"kT = 2 eV": 1.7e-16, "kT = 3 eV": 1.9e-15, "kT = 5 eV": 1.5e-14, "kT = 10 eV": 8.8e-14}, "agreement": "Its first level, at 12.08 eV, is 2% above ωB97M-V's vertical ionisation energy. Its peak is 10% above that on Hartree–Fock's levels, and its rate at kT = 3 eV is 25% above theirs."}, "in_ωB97M-V": {"dipole_moment_D": 0.79, "mean_polarisability_Å³": 9.76}, "atoms_in_ωB97X-D3(BJ)_Å": "Si 0.000 0.000 0.000; H 1.065 -0.806 -0.601; Cl 0.612 1.925 0.162; Cl -0.442 -0.720 1.842; Cl -1.655 -0.081 -1.167", "run_times": ["ωB97X-D3(BJ) relaxations of a neutral species, with its vibrations, and its single points in four functionals and with spin–orbit coupling, and its ions at that structure, its Hartree–Fock orbitals and its dipole in small fields, in PySCF (5 atoms): 181 s on 4 vCPUs (AMD EPYC).", "ωB97X-D3(BJ) single points of a neutral and its cation, with the neutral's Hartree–Fock orbitals and G0W0 levels, in PySCF (5 atoms): 40 s on 4 vCPUs (Intel Xeon)."]}